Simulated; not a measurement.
{"formula": "Na2S2", "space_group": "P6_3/mmc", "property": "relaxed structure and ground state", "method": {"name": "PBEsol", "program": "VASP 6.6.1", "in_general": "The crystal is relaxed with density functional theory in VASP, a plane-wave PAW code, using PBEsol, a GGA functional, with spin. DFT starts from a learned potential's guess (PET-MAD or PET-OMat) where that lies near the starting structure, and from the starting structure too where the guess goes far. A few collinear magnetic orders are tried wherever a moment survives, and the relaxation keeps the starting symmetry unless such an order lowers it. All this is at 0 K, for perfectly ordered crystals, without zero-point energy, spin–orbit coupling, a Hubbard U or long-range dispersion forces. VASP gives the energies, forces and stresses, and our own optimiser moves the atoms and the cell, with the stress corrected for the finite cutoff.", "caveats": ["This is β-Na₂S₂, one of its two hexagonal forms."]}, "notes": ["Its formula, as written here, counts as 2 formula units."], "structure": {"cell": {"a": 4.463, "c": 10.076}, "sites": [["Na", "2a", 0, 0, 0], ["Na", "2c", "1/3", "2/3", 0.25], ["S", "4f", "1/3", "2/3", 0.6427]], "relaxed_in": "PBEsol", "starting_structure": "a calculated one from the Materials Project", "before_relaxation": {"space_group": "P6_3/mmc", "cell": {"a": 4.452, "c": 10.176}, "sites": [["Na", "2a", 0, 0, 0], ["Na", "2c", "1/3", "2/3", 0.25], ["S", "4f", "1/3", "2/3", 0.6442]]}}, "values": {"volume_Å3_per_atom": 21.73, "density_g_per_cm3": 2.1, "formation_energy_eV_per_atom": -0.838, "band_gap_eV": 1.2, "least_direct_gap_eV": 1.2, "magnetic_order": "none"}, "notes_on_the_results": {"notes": ["Relaxed Na₂S₂ (its formula unit is taken as NaS): space group P6_3/mmc, 8 atoms in the primitive cell, 21.73 Å³ per atom, 2.10 g/cm³", "Neighbours: Na1 has 6 S at 2.95 Å [NaS₆ octahedron, angles 82 to 98°]. Na2 has 6 S at 2.79 Å. S has 1 S at 2.16 Å and 6 Na (3 at 2.79 and 3 at 2.95 Å). The shortest Na–Na distance is 3.60 Å.", "Formation energy: −0.838 eV per atom, from bcc Na (space group Im-3m) and orthorhombic S₈ (space group Fddd).", "Magnetism: no moments survive from a start with parallel spins.", "Band gap (PBEsol): 1.20 eV, direct, at Γ."]}, "run_times": {"this_calculation": ["VASP, PBEsol single point, 2 runs (8 atoms): 12 s (147 k-points) and 36 s (32 k-points, spin-polarised, light settings) on 16 vCPUs (AMD EPYC).", "The learned potential PET-OMat, finite-difference Hessian to precondition DFT's relaxation (8 atoms): 8 s on 4 vCPUs (Intel Xeon).", "VASP, PBEsol relaxation (8 atoms, 32 k-points, 3 steps): 22 s on 16 vCPUs (AMD EPYC).", "VASP, PBEsol single point with band energies (8 atoms, 75 k-points, bands at 48 k-points): 22 s on 16 vCPUs (AMD EPYC).", "Together these used 25 vCPU-minutes."]}}